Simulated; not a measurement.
{"formula": "LaAl(PO4)2", "space_group": "P-3", "property": "lattice thermal conductivity", "of": {"temperature_K": 600}, "method": {"name": "the phonons' Boltzmann equation with three-phonon, four-phonon and isotope scattering, and wave-like tunnelling between branches, on forces from r²SCAN", "program": "The DFT code, phono3py 4.13 and FourPhonon 1.3, with our own scripts for the force constants", "known_error": "In our test of r²SCAN near 300 K on 7 crystals with such strongly damped phonons, it was typically a factor of 1.4 from the measured value, and mostly too low."}, "notes": ["The crystal is taken as perfectly ordered, and any mixing of its elements on one kind of site, as in a solid solution, would usually lower the conductivity, and greatly if their masses differ widely.", "The conductivity is a mean over directions, for the perfect lattice as it is at 0 K, whether or not that survives to this temperature.", "The force constants were fitted to the forces in 118 randomly displaced supercells, with Born charges found by perturbation theory with r²SCAN.", "The strongest bonds set the cubic forces' share, which says little of a loosely held atom.", "The carriers' medians are weighted by the heat that each mode carries, and that of the free path needn't be the product of the other two. These medians follow whichever modes still carry the heat, so more scattering can raise them.", "Branches are counted from the lowest at each wavevector.", "The phonons' mesh has 847 wavevectors, and a listed mode's share of the heat is that of all its equivalent wavevectors together. The modes nearest Γ also stand for the longer waves that the mesh misses, so their shares, and those of the lowest frequencies, depend on the mesh. The four-phonon rates are sampled at random, so the lifetime and share of a mode that is scattered mostly that way can be far off.", "Tunnelling between branches is in the conductivity, and is left out of the shares of the heat and of the medians.", "An element's sites are numbered in the order in which the structure lists them.", "Wavevectors q are in the reciprocal axes of the conventional cell.", "The remaining notes are on the crystal's structure and ground state.", "The gap in r²SCAN is typically 20 to 30% too narrow, by our tests."], "caution": "Some of these results are doubtful; see the notes after them.", "values": {"conductivity_W_per_m_K": 2.0, "conductivity_by_axis_W_per_m_K": {"a": 2.2, "b": 2.2, "c": 1.5}, "isotopically_pure_conductivity_W_per_m_K": 2.0, "conductivity_in_100_nm_grains_W_per_m_K": 1.9, "conductivity_by_axis_within_one_100_nm_grain_W_per_m_K": {"a": 2.2, "b": 2.2, "c": 1.5}, "frequency_below_which_heat_is_carried_in_100_nm_grains_cm-1": {"50%": 191, "90%": 554}, "percent_of_heat_by_the_lowest_three_branches_in_100_nm_grains": 31, "lattice_thermal_diffusivity_mm2_per_s": 0.65, "isochoric_heat_capacity_MJ_per_m3_K": 3.06, "heat_carriers": {"median_free_path_nm": 0.95, "median_speed_km_per_s": 2.7, "median_lifetime_ps": 0.36, "percent_of_heat_capacity_that_carries_half_the_heat": 9.0}, "frequency_below_which_heat_is_carried_cm-1": {"50%": 183, "90%": 548}, "percent_of_heat_by_frequency_cm-1": {"0 to 100": 32, "100 to 200": 21, "200 to 300": 16, "300 to 400": 9, "400 to 500": 11, "500 to 600": 5, "600 to 700": 3, "over 700": 3}, "percent_of_heat_by_branch": {"1": 9, "2": 12, "3": 14, "4": 3, "5": 5, "6": 4, "7 to 36": 54}, "modes_that_carry_the_most_heat": [{"branch": 3, "at": "q = (1/11, 0, 0)", "equivalent_wavevectors": 6, "frequency_cm-1": 42, "speed_km_per_s": 5.7, "lifetime_ps": 3.6, "percent_of_heat": 3.8}, {"branch": 1, "at": "q = (1/11, 0, 0)", "equivalent_wavevectors": 6, "frequency_cm-1": 28, "speed_km_per_s": 3.5, "lifetime_ps": 7.1, "percent_of_heat": 2.8}, {"branch": 3, "at": "q = (0, 0, 1/7)", "equivalent_wavevectors": 2, "frequency_cm-1": 49, "speed_km_per_s": 6.8, "lifetime_ps": 4.2, "percent_of_heat": 2.3}, {"branch": 3, "at": "q = (0, 1/11, 1/7)", "equivalent_wavevectors": 6, "frequency_cm-1": 64, "speed_km_per_s": 5.8, "lifetime_ps": 1.7, "percent_of_heat": 1.6}, {"branch": 2, "at": "q = (1/11, 0, 0)", "equivalent_wavevectors": 6, "frequency_cm-1": 30, "speed_km_per_s": 4.2, "lifetime_ps": 2.7, "percent_of_heat": 1.5}, {"branch": 2, "at": "q = (1/11, 0, 1/7)", "equivalent_wavevectors": 6, "frequency_cm-1": 37, "speed_km_per_s": 3.6, "lifetime_ps": 3.7, "percent_of_heat": 1.4}, {"branch": 1, "at": "q = (0, 0, 1/7)", "equivalent_wavevectors": 2, "frequency_cm-1": 28, "speed_km_per_s": 3.6, "lifetime_ps": 7.4, "percent_of_heat": 1.1}, {"branch": 2, "at": "q = (0, 0, 1/7)", "equivalent_wavevectors": 2, "frequency_cm-1": 28, "speed_km_per_s": 3.6, "lifetime_ps": 7.4, "percent_of_heat": 1.1}], "heat_capacity_weighted_anharmonic_linewidth_percent_of_frequency": 7.1, "cubic_forces_at_classical_thermal_displacements_percent_of_harmonic": 18, "four_phonon_percent_of_heat_carrying_phonons_scattering": 27, "tunnelling_percent_of_conductivity": 41}, "structure": {"cell": {"a": 4.871, "c": 6.766}, "sites": [["La", "1a", 0, 0, 0], ["Al", "1b", 0, 0, 0.5], ["P", "2d", "1/3", "2/3", 0.2596], ["O", "2d", "1/3", "2/3", 0.0325], ["O", "6g", 0.0856, 0.3329, 0.3266]], "relaxed_in": "r²SCAN", "starting_structure": "a calculated one from the Alexandria database"}, "ground_state": {"method": "r²SCAN", "program": "dft", "energy_above_hull_meV_per_atom": 24, "magnetic_order": "none"}, "notes_on_the_results": {"notes": ["The conductivity would be 29% higher without four-phonon scattering, and unchanged in the relaxation-time approximation.", "Our own correction for the longest sound waves, which phono3py's mesh samples poorly, gives 4% of the conductivity.", "The grains' walls are taken to scatter every phonon. The conductivity in grains includes 0.81 W/(m K) of tunnelling, which was calculated again with the walls' scattering added to the modes' widths. The values by axis within one grain include tunnelling.", "Tunnelling isn't calculated again for the mean values without four-phonon scattering and with one isotope of each element, but is held at 0.81 W/(m K).", "By the fitted force constants, the lowest optical mode at Γ is 81 cm⁻¹, moving the atoms mostly perpendicular to c, with 57% of its kinetic energy on La and 29% on O (18% on O1 and 11% on O2); and the lowest mode of the waves that double the cell, at A, is 38 cm⁻¹, moving the atoms mostly perpendicular to c, with 76% of its kinetic energy on La and 22% on O (17% on O2). Under 40 cm⁻¹ the fit can be off by tens of cm⁻¹, and can hide a weak instability. A mode can be low because its atoms are heavy, so these shares needn't show which atom is held most loosely.", "At 600 K its phonons are strongly damped. Heat then also shifts their frequencies, which is left out, and can change the value by a third or more.", "A separate calculation of its harmonic spectrum, by frozen waves, found no imaginary mode at its own wavevectors."]}, "run_times": {"this_property": ["Drawing of randomly displaced supercells: 2 s on 4 vCPUs (AMD EPYC).", "r²SCAN single point, 98 runs: from 10 s (36 atoms, 6 k-points) to 31 s (60 atoms, 6 k-points) on 4 vCPUs (AMD EPYC), summing to 30 min.", "r²SCAN single point, 24 runs: from 7 s (60 atoms, 2×2×2 k-mesh) to 12 s (48 atoms, 16 k-points) on 16 vCPUs (AMD EPYC), summing to 3.7 min.", "r²SCAN DFPT permittivity and Born charges with their ground state (12 atoms, 81 k-points, further k-points of its own for the field's response): 10 s on 16 vCPUs (AMD EPYC).", "phono3py and FourPhonon, phonon Boltzmann transport with three-phonon scattering and randomly sampled four-phonon processes, after a fit of force constants to given forces (12 atoms, 847 three-phonon q-points): 6.1 min on 16 vCPUs (AMD EPYC).", "Together these used 4.7 vCPU-hours."]}}